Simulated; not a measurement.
{"formula": "SrVN2", "space_group": "P2_1/c", "property": "effective masses", "method": {"name": "r²SCAN without spin–orbit coupling or phonons, as the bare bands' conductivity masses, averaged over each edge's carriers at 300 K", "program": "The DFT code and BoltzTraP2 26.3.1"}, "notes": ["A carrier's mass is the harmonic mean over directions.", "The distance to the next band is the least at one k-point, among the states within 0.1 eV of the edge."], "caution": "Some of these results are doubtful; see the notes after them.", "values": {"electron_mass_mₑ": 1.6, "electron_masses_by_direction_mₑ": {"at 12° from c": 0.99, "along b": 2.1, "at 12° from the normal to the bc plane": 2.2}, "electron_density_of_states_mass_mₑ": 1.6, "effective_density_of_conduction_states_at_300_K_per_cm3": 4.9e+19, "conduction_bottom_at": "Γ", "distance_to_the_next_conduction_band_eV": 0.33, "hole_mass_mₑ": 3.6, "hole_masses_by_direction_mₑ": {"along b": 1.9, "at 18° from a": 6.0, "at 18° from the normal to the ab plane": 6.8}, "hole_density_of_states_mass_mₑ": 9.7, "effective_density_of_valence_states_at_300_K_per_cm3": 7.5e+20, "valence_top_at": "Γ", "distance_to_the_next_valence_band_eV": 0.0}, "structure": {"cell": {"a": 6.267, "b": 7.343, "c": 5.673, "beta": 113.61}, "sites": [["Sr", "4e", 0.1549, 0.0741, 0.3164], ["V", "4e", 0.38, 0.6438, 0.4295], ["N", "4e", 0.239, 0.7305, 0.1027], ["N", "4e", 0.2898, 0.0972, 0.9217]], "relaxed_in": "r²SCAN", "starting_structure": "a calculated one from the Alexandria database"}, "ground_state": {"method": "r²SCAN", "program": "dft", "energy_above_hull_meV_per_atom": 77, "magnetic_order": "none"}, "notes_on_the_results": {"notes": ["The gap of these bands, 0.46 eV, is well under HSE06's with spin–orbit coupling, 1.46, so their edges may be other states than the real ones, or have other shapes.", "The remaining notes are on the crystal's structure and ground state.", "In r²SCAN, a gap as narrow as this crystal's is often half the real one, or less."], "on_the_method": {"known_error": "We have no test on bands as narrow as its holes', whose masses depend strongly on the functional, and whose real carriers often hop as small polarons."}}, "run_times": {"this_property": ["r²SCAN single point with band energies, 5 runs (16 atoms, 120 k-points): from 12 s (bands at 80 k-points) to 17 s (bands at 320 k-points) on 16 vCPUs (AMD EPYC), summing to 72 s.", "r²SCAN single point with band energies (16 atoms, 120 k-points, bands at 1 k-point): 15 s on 4 vCPUs (AMD EPYC).", "BoltzTraP2, band interpolation and Boltzmann transport (16 atoms, 5 bands, 583 irreducible k-points): 8 s on 4 vCPUs (AMD EPYC).", "Together these used 21 vCPU-minutes."]}}